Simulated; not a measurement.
{"formula": "Cu3In2GaSe6", "space_group": "C2", "property": "point defect", "of": {"defect": "Cu vacancy", "site": ["Cu", "2a", 0, 0, 0]}, "method": {"name": "DD-RSH-CAM supercell at one k-point, with the atoms held where r²SCAN left them after a search in PBEsol, and corrected for its size", "program": "VASP 6.6.1, with our DFT code for the band gap and the permittivities, and pydefect 0.10.1 for the correction"}, "notes": ["A shallow level's depth isn't the hybrid's own, since the model takes its mass and permittivity from the study in r²SCAN.", "The remaining notes are on the crystal's structure and ground state.", "r²SCAN puts Cu's and Ag's filled d levels too high, so such a compound's gap is typically 0.6 to 1.1 eV too narrow, and can close."], "caution": "Some of these results are doubtful; see the notes after them.", "structure": {"cell": {"a": 8.107, "b": 11.491, "c": 12.828, "beta": 108.41}, "sites": [["Cu", "2a", 0, 0, 0], ["Cu", "2b", 0, 0.2508, 0.5], ["Cu", "4c", 0.1661, 0.502, 0.3288], ["Cu", "4c", 0.1717, 0.7517, 0.8412], ["In", "2a", 0, 0.501, 0], ["In", "2b", 0, 0.7516, 0.5], ["In", "4c", 0.1656, 1.0014, 0.3295], ["Ga", "4c", 0.1659, 0.2509, 0.8318], ["Se", "4c", 0.0745, 0.6287, 0.6802], ["Se", "4c", 0.0765, 0.8686, 0.1552], ["Se", "4c", 0.089, 0.3692, 0.1752], ["Se", "4c", 0.0968, 0.1321, 0.6652], ["Se", "4c", 0.2306, 0.3798, 0.4897], ["Se", "4c", 0.2326, 0.1303, -0.0034]], "relaxed_in": "r²SCAN", "starting_structure": "a calculated one from the Materials Project"}, "values": {"host_band_gap_eV": 1.38, "stable_charges": [0, -1], "transition_levels": [{"charges": "0/-1", "above_valence_band_eV": 0.04, "below_conduction_band_eV": 1.34, "kind": "shallow acceptor"}]}, "ground_state": {"method": "r²SCAN", "program": "our DFT code", "energy_above_hull_meV_per_atom": 4, "magnetic_order": "none"}, "notes_on_the_results": {"notes": ["Those differ slightly, which adds to the error of any difference between the runs, and can by itself fail a check.", "Charges from +1 to −1 were calculated, in a supercell of 72 atoms whose images lie 11.5 Å apart. There, at one mean-value k-point, away from Γ, VASP relaxed eight defect structures with PBEsol, and then, with r²SCAN, the best at each charge that the defect held. A relaxation stops, often at its first step in the second functional, once it is predicted to gain under 4 meV more in the first or 8 meV in the second, and that gain is counted. One that runs out of steps may have up to 50 meV left. The size correction (after Kumagai and Oba) uses a static permittivity of 11.7 to 12.3 by axis, from our DFT code's perturbation theory with r²SCAN. That functional gives this crystal a direct gap of only 0.20 eV, so the permittivity is a rough one, from a coarse k-mesh that avoids the points of high symmetry. Of three sites it is on the one that is lowest at a charge of −1, by 0.02 and 0.03 eV in PBEsol. Its other charges were started only there, and on another site its levels may differ. Of the four sites that Cu has, only three were calculated.", "VASP then ran DD-RSH-CAM on two of the defect's structures and on the perfect cell, with the atoms held. Those are the states that were stable in r²SCAN or might become so, and the hybrid hasn't tested any other charge. The valence-band top is the perfect cell's highest level, moved by r²SCAN's step from its k-point to the true top, and the gap of 1.4 eV is DD-RSH-CAM's by our DFT code. DD-RSH-CAM's share of exact exchange falls from 100% at short range to 9% at long range, which is the inverse of the crystal's electronic permittivity, and is half way between at 0.4 Å. In our tests DD-RSH-CAM gives Cu₂O its measured gap, but makes those of CuCl, CuBr and CuI 0.5 to 0.8 eV too wide.", "As the Fermi level rises through the gap, the defect's charge goes from 0 to −1. (0/−1) is shallow: no deeper state of its hole was found, and a hydrogen-like model with a calculated band mass of 0.46 free-electron masses binds it by roughly 0.043 eV. No positive state was found to be stable in the gap.", "Counting from the valence-band top, the study from r²SCAN's energies, in HSE06's gap of 1.0 eV, has (0/−1) shallow, about 0.043 eV from the valence-band top by a hydrogen-like model.", "At a charge of −1, its 4 nearest Se (at first 2.42 Å away) move about 0.1 Å inwards.", "In DD-RSH-CAM some of the charge is in a band at a charge of 0, so that state is left out.", "These further numbers aren't settled. A state at a charge of 0 isn't counted, since some of the charge is in a band. If it is counted, then by DD-RSH-CAM's own states, at 0 and −1, (0/−1) lies 0.20 eV above the valence-band top. The energy of so spread a hole depends on the cell. At its one k-point, the perfect crystal's highest filled level lies 0.09 eV below the valence-band top, and the hole gains up to 0.14 eV by exchange with itself."], "on_the_method": {"known_error": "This sort of defect wasn't checked systematically, but donors' levels deeper than 0.1 eV were 0.4 eV from measured ones on average, and anion vacancies' 0.2 eV."}}, "run_times": {"this_property": ["Our DFT code, r²SCAN DFPT permittivity and Born charges with their ground state (24 atoms, 75 k-points, 768-point k-mesh for the field's response in a reduced basis): 36 min on 32 vCPUs (AMD EPYC).", "Our DFT code, r²SCAN DFPT permittivity and Born charges with their ground state (24 atoms, 18 k-points): 20 min on 16 vCPUs (AMD EPYC).", "Our DFT code, r²SCAN DFPT permittivity and Born charges with their ground state (24 atoms, 288 k-points, further k-points of its own for the field's response): 16 min on 16 vCPUs (AMD EPYC).", "Our DFT code, RPA@r²SCAN dielectric matrix at one q-point with its ground state (24 atoms, 2 k-points, 2,365 empty bands, 100 eV screening cutoff): 2.5 min on 16 vCPUs (AMD EPYC).", "Our DFT code, DD-RSH-CAM single point (24 atoms, 30 k-points): 9.4 min on 32 vCPUs (AMD EPYC).", "Our DFT code, r²SCAN single point (24 atoms, 18 k-points): 31 s on 4 vCPUs (AMD EPYC).", "Our DFT code, HSE06 single point, 2 runs (24 atoms, 30 k-points): 5.0 to 5.2 min each on 32 vCPUs (AMD EPYC).", "Our DFT code, HSE06 single point with band energies (24 atoms, 30 k-points, bands at 5 k-points): 8.4 min on 32 vCPUs (AMD EPYC).", "Our DFT code, r²SCAN single point with band energies (24 atoms, 45 k-points, bands at 4 k-points): 22 s on 16 vCPUs (AMD EPYC).", "Our DFT code, r²SCAN DFPT Γ-point phonons with their ground state (24 atoms, 18 k-points): 3.8 min on 16 vCPUs (AMD EPYC).", "pydefect, finite-size charge corrections, 8 runs: 2 to 4 s each on 4 vCPUs (AMD EPYC), summing to 24 s.", "Its runs, timed or not, include those on the perfect crystal, and the semilocal search for the defect's structures."]}}